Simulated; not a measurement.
{"formula": "Yb3Co", "space_group": "Pnma", "property": "relaxed structure and formation energy", "method": {"name": "r²SCAN", "program": "our DFT code", "known_error": "On magnetic metals in our tests, it missed measured formation enthalpies by 0.08 eV per atom and volumes by 2% on average. Its competing phases and elements may have used any of our builds. Put on one zero, their energies agreed within 0.13 meV per atom in nine of ten, but about one magnetic run in fifty ended in another state."}, "notes": ["The hull is built from a list of measured and predicted phases of these elements, in the same method. Most of those were relaxed by a learned potential and then loosely by DFT, which in a few left the potential's cell as it was.", "In our tests the cohesive energies of 22 transition metals missed by 0.4 eV per atom on average, and a compound carries its elements' errors in proportion.", "The states at the Fermi level are averaged over about 0.1 eV.", "A label such as Yb1 counts that element's sites, in the structure's order.", "The formation energy is relative to fcc Yb and ferromagnetic fcc Co (lower in r²SCAN than its usual form).", "Our list of phases has no other structure of this formula, so none was compared.", "r²SCAN binds trivalent Yb too weakly, by about 0.6 eV for each Yb atom beyond its usual error, and divalent YbCl₂ by 0.4, in our tests against measurement. It also puts Yb's filled 4f levels too high, which narrows the gap of a compound of divalent Yb or closes it. r²SCAN puts the magnetic metals Cr, Fe and Co too low in energy beside many of their compounds, so one that has been made can seem unstable, most of all where that element is among its competing phases. In our tests, the formation energies of CoSb, Co₂P, Zr₂Co, HfCo₂, FeGe, FeSi and Cr₃Si lay about 0.1 to 0.2 eV per atom above measured ones, but those of Pt's alloys with Cr or Fe (CrPt₃, FePt, FePt₃ and Fe₃Pt) lay about as far below.", "A non-collinear magnetic order, of which none was calculated, may be lower.", "r²SCAN can give a metal moments that are too large, or that the real one lacks, and can choose the wrong order."], "caution": "Some of these results are doubtful; see the notes after them.", "structure": {"cell": {"a": 7.344, "b": 9.135, "c": 6.188}, "sites": [["Yb", "4c", 0.0376, 0.25, 0.1353], ["Yb", "8d", 0.1737, 0.0638, 0.6575], ["Co", "4c", 0.3789, 0.25, 0.9475]], "relaxed_in": "r²SCAN", "before_relaxation": {"source": "a calculated one from the Materials Project", "space_group": "Pnma", "cell": {"a": 7.376, "b": 9.39, "c": 6.309}, "sites": [["Yb", "4c", 0.0442, 0.25, 0.143], ["Yb", "8d", 0.1692, 0.0692, 0.6626], ["Co", "4c", 0.3813, 0.25, 0.9553]]}}, "values": {"formation_energy_eV_per_atom": 0.048, "energy_above_hull_meV_per_atom": 84, "cohesive_energy_eV_per_atom": 2.65, "band_gap_eV": 0.0, "states_at_fermi_level_per_eV_per_atom": 1.52, "unenhanced_sommerfeld_coefficient_mJ_per_K2_per_mol_of_atoms": 3.59, "density_g_per_cm3": 9.25, "volume_Å3_per_atom": 25.95, "magnetic_order": "antiferromagnetic", "kind_of_order_is_decided_in_this_method": true, "net_moment_μB_per_formula_unit": 0.0, "formation_energy_with_spin_orbit_eV_per_atom": 0.012, "band_gap_with_spin_orbit_eV": 0.0, "states_at_fermi_level_with_spin_orbit_per_eV_per_atom": null, "dimensions_of_bonding": 3, "is_polar": false, "nearest_neighbours_Å": {"Yb–Co": 2.76}, "neighbours": {"Yb1": "2 Co at 2.76 and 2.83 Å (139° apart) and 8 Yb at 3.50 to 3.65 Å", "Yb2": "3 Co (1 at 2.83, 1 at 2.90 and 1 at 3.17 Å) and 8 Yb at 3.40 to 3.65 Å", "Co": "8 Yb at 2.76 to 3.17 Å"}, "lowest_mixture_of_other_formulas": [{"formula": "Yb", "space_group": "Im-3m", "share_of_atoms": 0.625, "formation_energy_eV_per_atom": -0.024, "lies_below_the_elements_reference": true, "structure_is_from": "the Materials Project"}, {"formula": "YbCo2", "space_group": "Fd-3m", "share_of_atoms": 0.375, "formation_energy_eV_per_atom": -0.057, "structure_is_from": "the Materials Project"}], "energy_above_that_mixture_meV_per_atom": 84}, "notes_on_the_results": {"notes": ["DFT reaches this structure both by itself and after a learned potential has taken the relaxation's first steps. No distortion of lower symmetry was looked for, except any that an order of spins or orbitals brings, so the crystal may be unstable against one.", "The values with spin–orbit coupling rest on a further run, with no atom moved and the spins started along c. All the others leave it out. In our tests on six compounds, our DFT code and VASP differed by 0.01 eV per atom on average in the coupling's effect on the formation energy. The states vary steeply with energy near the Fermi level, so their average can be far from the density at that level itself.", "The relaxed crystal is itself among the listed phases, one from the Materials Project, and the Materials Project or the COD lists a sample in its space group.", "In its magnetic order, a distortion strains the crystal by up to 0.3% and shifts atoms by up to 0.03 Å, which is averaged out in the structure that is given."]}, "run_times": {"relaxation_and_ground_state": ["Our DFT code, r²SCAN single point, 3 runs (16 atoms): from 54 s (120 k-points, light settings) to 94 s (24 k-points, spin-polarised) on 4 vCPUs (Intel Xeon), summing to 3.8 min.", "Our DFT code, r²SCAN single point, 17 runs (spin-polarised): from 18 s (16 atoms, 128 k-points, light settings) to 5.0 min (32 atoms, 4×4×4 k-mesh, light settings) on 16 vCPUs, summing to 21 min.", "Our DFT code, r²SCAN relaxation, 4 runs (spin-polarised): from 17 s (16 atoms, 36 k-points, 5 steps) to 67 s (32 atoms, 54 k-points, 4 steps) on 16 vCPUs (AMD EPYC), summing to 2.3 min.", "Our DFT code, r²SCAN single point with band energies, 2 runs (32 atoms, 120 k-points, bands at 55 k-points, spin-polarised): 3.0 to 4.5 min each on 16 vCPUs.", "Our DFT code, r²SCAN single point with density of states (32 atoms, 24 k-points, 192-point k-mesh for the density of states, spin-polarised): 60 s on 16 vCPUs (AMD EPYC).", "Our DFT code, r²SCAN+SOC single point with density of states (32 atoms, 24 k-points, 192-point k-mesh for the density of states): 6.0 min on 16 vCPUs (AMD EPYC).", "Together these used 10 vCPU-hours."]}}